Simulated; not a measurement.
{"formula": "CdGeP2", "space_group": "I-42d", "property": "relaxed structure and ground state", "method": {"name": "revPBE+D3", "program": "dft", "in_general": "The crystal is relaxed with density functional theory in a plane-wave PAW code, using revPBE+D3, with spin. That is revPBE, a GGA functional, with the D3(BJ) correction for dispersion forces. DFT starts from a learned potential's guess (PET-MAD or PET-OMat) where that lies near the starting structure, and from the starting structure too where the guess goes far. A few collinear magnetic orders are tried wherever a moment survives, and the relaxation keeps the starting symmetry unless such an order lowers it. All this is at 0 K, for perfectly ordered crystals, without zero-point energy, spin–orbit coupling or a Hubbard U."}, "values": {"volume_Å3_per_atom": 21.86, "density_g_per_cm3": 4.69, "formation_energy_eV_per_atom": -0.05, "band_gap_eV": 1.05, "least_direct_gap_eV": 1.05, "magnetic_order": "none"}, "structure": {"cell": {"a": 5.715, "c": 10.711}, "sites": [["Cd", "4a", 0, 0, 0], ["Ge", "4b", 0, 0, 0.5], ["P", "8d", 0.2816, 0.25, 0.125]], "relaxed_in": "revPBE+D3", "starting_structure": "a measured one from the Crystallography Open Database", "before_relaxation": {"space_group": "I-42d", "cell": {"a": 5.738, "c": 10.765}, "sites": [["Cd", "4a", 0, 0, 0], ["Ge", "4b", 0, 0, 0.5], ["P", "8d", 0.2839, 0.25, 0.125]]}}, "measured": ["Measured at an unlisted temperature: a = 5.738 Å and c = 10.765 Å (Zeitschrift für Kristallographie 155, 319, 1981; COD 8103559). The relaxed volume is 1.3% smaller. In the measured cell, the relaxed fractional coordinates put every atom within 0.02 Å of its measured place."], "notes_on_the_results": {"notes": ["Relaxed CdGeP₂: space group I-42d, 8 atoms in the primitive cell, 21.86 Å³ per atom, 4.69 g/cm³", "Neighbours: Cd has 4 P at 2.53 Å [CdP₄ tetrahedron, angles 106 to 116°]. Ge has 4 P at 2.32 Å [GeP₄ tetrahedron]. P has 2 Ge at 2.32 Å and 2 Cd at 2.53 Å. The shortest Cd–Cd distance is 3.92 Å, Cd–Ge 3.92 Å and Ge–Ge 3.92 Å.", "Formation energy: −0.050 eV per atom, from hcp Cd (space group P6_3/mmc), Ge (space group Fd-3m) and black P (space group Cmce; measured enthalpies start from red P or else from white P, which lies higher).", "Magnetism: no moments survive from a start with parallel spins.", "Band gap (revPBE+D3): 1.05 eV, direct, at Γ."]}, "run_times": {"this_calculation": ["revPBE+D3 single point, 2 runs (8 atoms): 5 s (245 k-points) and 8 s (75 k-points, spin-polarised) on 4 vCPUs (AMD EPYC).", "revPBE+D3 relaxation (8 atoms, 5×5×5 k-mesh, 4 steps): 13 s on 4 vCPUs (AMD EPYC).", "revPBE+D3 single point with band energies, 2 runs (8 atoms, 75 k-points): 6 s (bands at 38 k-points) and 10 s (bands at 11 k-points) on 4 vCPUs.", "s-dftd3, D3 dispersion energies at several volumes (8 atoms): 2 s on 4 vCPUs (AMD EPYC).", "Together these used 2.9 vCPU-minutes."]}}